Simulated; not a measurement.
{"formula": "Ba6Sc2Ga4O15", "space_group": "P2/c", "property": "electric field gradients and quadrupole couplings", "method": {"name": "r²SCAN", "program": "dft", "known_error": "In our tests on 74 crystals, 83 quadrupole couplings of various elements lay typically 10% from the measured ones, and within 25% four times in five, though small ones can be far off."}, "notes": ["The gradients are for atoms at rest. Vzz is the tensor's principal value of largest size. A coupling is the size of eQVzz/h, for the isotope's tabulated quadrupole moment Q (Stone, IAEA, INDC(NDS)-0833, 2021). A site's number counts its element's sites in the structure's order.", "The remaining notes are on the crystal's structure and ground state.", "The gap in r²SCAN is typically 20 to 30% too narrow, by our tests."], "caution": "Some of these results are doubtful; see the notes after them.", "values": {"sites": {"Ba1": {"Vzz_1e21_V_per_m2": -19.7, "asymmetry": 0.8, "isotope": "137Ba", "quadrupole_coupling_size_MHz": 112, "highest_NQR_line_MHz": 61.9}, "Ba2": {"Vzz_1e21_V_per_m2": 14.1, "asymmetry": 0.9, "isotope": "137Ba", "quadrupole_coupling_size_MHz": 80.3, "highest_NQR_line_MHz": 45.2}, "Ba3": {"Vzz_1e21_V_per_m2": 3.56, "asymmetry": 0.91, "isotope": "137Ba", "quadrupole_coupling_size_MHz": 20.3, "highest_NQR_line_MHz": 11.5}, "Ba4": {"Vzz_1e21_V_per_m2": -9.2, "asymmetry": 0.08, "isotope": "137Ba", "quadrupole_coupling_size_MHz": 52.5, "highest_NQR_line_MHz": 26.3}, "Sc": {"Vzz_1e21_V_per_m2": 4.52, "asymmetry": 0.31, "isotope": "45Sc", "quadrupole_coupling_size_MHz": 24.1, "highest_NQR_line_MHz": 5.1}, "Ga1": {"Vzz_1e21_V_per_m2": -8.07, "asymmetry": 0.37, "Vzz_axis": "at 16° to its shortest bond (to O)", "isotope": "69Ga", "quadrupole_coupling_size_MHz": 33.4, "highest_NQR_line_MHz": 17.1}, "Ga2": {"Vzz_1e21_V_per_m2": -6.46, "asymmetry": 0.43, "Vzz_axis": "at 20° to its shortest bond (to O)", "isotope": "69Ga", "quadrupole_coupling_size_MHz": 26.7, "highest_NQR_line_MHz": 13.8}, "O1": {"Vzz_1e21_V_per_m2": 7.37, "asymmetry": 0.01, "isotope": "17O", "quadrupole_coupling_size_MHz": 4.56, "highest_NQR_line_MHz": 1.37}, "O2": {"Vzz_1e21_V_per_m2": 7.69, "asymmetry": 0.19, "isotope": "17O", "quadrupole_coupling_size_MHz": 4.76, "highest_NQR_line_MHz": 1.42}, "O3": {"Vzz_1e21_V_per_m2": 4.89, "asymmetry": 0.13, "isotope": "17O", "quadrupole_coupling_size_MHz": 3.03, "highest_NQR_line_MHz": 0.905}, "O4": {"Vzz_1e21_V_per_m2": 4.81, "asymmetry": 0.26, "isotope": "17O", "quadrupole_coupling_size_MHz": 2.98, "highest_NQR_line_MHz": 0.881}, "O5": {"Vzz_1e21_V_per_m2": 5.05, "asymmetry": 0.15, "isotope": "17O", "quadrupole_coupling_size_MHz": 3.12, "highest_NQR_line_MHz": 0.933}, "O6": {"Vzz_1e21_V_per_m2": 5.89, "asymmetry": 0.28, "isotope": "17O", "quadrupole_coupling_size_MHz": 3.65, "highest_NQR_line_MHz": 1.08}, "O7": {"Vzz_1e21_V_per_m2": 5.83, "asymmetry": 0.08, "isotope": "17O", "quadrupole_coupling_size_MHz": 3.61, "highest_NQR_line_MHz": 1.08}, "O8": {"Vzz_1e21_V_per_m2": 7.31, "asymmetry": 0.09, "isotope": "17O", "quadrupole_coupling_size_MHz": 4.52, "highest_NQR_line_MHz": 1.36}}}, "structure": {"cell": {"a": 7.843, "b": 5.844, "c": 18.192, "beta": 91.69}, "sites": [["Ba", "2e", 0, 0.2277, 0.25], ["Ba", "2f", 0.5, 0.1877, 0.25], ["Ba", "4g", 0.0237, 0.2483, 0.5883], ["Ba", "4g", 0.4985, 0.2531, 0.9221], ["Sc", "4g", 0.2499, 0.2489, 0.4114], ["Ga", "4g", 0.2311, 0.2635, 0.7699], ["Ga", "4g", 0.2465, 0.2471, 0.0563], ["O", "2e", 0, 0.703, 0.25], ["O", "4g", 0.045, 0.264, 0.106], ["O", "4g", 0.2332, 0.013, 0.4968], ["O", "4g", 0.235, 0.4955, 0.9903], ["O", "4g", 0.2454, 0.0241, 0.8374], ["O", "4g", 0.2747, 0.4699, 0.3199], ["O", "4g", 0.3178, 0.1661, 0.6851], ["O", "4g", 0.4736, 0.2515, 0.088]], "relaxed_in": "r²SCAN", "starting_structure": "a guess, made by putting other elements into another crystal's structure, and relaxing or resizing it with learned potentials"}, "ground_state": {"method": "r²SCAN", "program": "dft", "energy_above_hull_meV_per_atom": 3, "magnetic_order": "none"}, "notes_on_the_results": {"notes": ["By Löwdin's projections, Ga1's p orbital along the axis of Vzz holds 0.49 electrons, and the two across it 0.46 each on average; Ga2's p orbital along the axis of Vzz holds 0.48 electrons, and the two across it 0.45 each on average. These counts move charge from anions to cations, so they compare only between sites with like neighbours, and to about 0.03 electron. In our tests an imbalance of under 0.2 electron followed the gradient poorly.", "Where the asymmetry is near 1, Vzz's sign and axis say little."]}, "run_times": {"this_property": ["r²SCAN single point with electric field gradients (54 atoms, 48 k-points): 18 s on 16 vCPUs (AMD EPYC).", "r²SCAN single point (54 atoms, 48 k-points): 52 s on 16 vCPUs (AMD EPYC).", "Together these used 19 vCPU-minutes."]}}